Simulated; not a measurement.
{"formula": "Cs5RbAu6", "space_group": "Immm", "property": "Mössbauer parameters", "of": {"nucleus": "197Au"}, "method": {"name": "r²SCAN", "program": "dft", "known_error": "Those of linear gold(I) were 11 to 38% too small, and those of square-planar gold(III) up to 1.9 mm/s off, most of all where the measured one is near zero."}, "notes": ["Spin–orbit coupling is left out, which can move the gradients at and beside Au. In our tests it moved some heavy elements' by next to nothing, and Bi's in Bi₂Se₃ by over half.", "The line was fitted to shifts from −1.47 to +2.45 mm/s, so one outside that range may be further off.", "The remaining notes are on the crystal's structure and ground state.", "In an intermetallic compound, boride, carbide or silicide of a transition metal, the gap in r²SCAN can be too wide as well as too narrow."], "values": {"sites": {"Au1": {"isomer_shift_mm_per_s": null, "quadrupole_splitting_mm_per_s": -0.03, "Vzz_1e21_V_per_m2": -0.24, "asymmetry": 0.16, "Vzz_axis": "along b"}, "Au2": {"isomer_shift_mm_per_s": null, "quadrupole_splitting_mm_per_s": -0.02, "Vzz_1e21_V_per_m2": -0.21, "asymmetry": 0.41, "Vzz_axis": "at 41° to its shortest bond (to Rb)"}}}, "structure": {"cell": {"a": 6.013, "b": 8.482, "c": 18.026}, "sites": [["Cs", "2a", 0, 0, 0], ["Cs", "4i", 0, 0, 0.3306], ["Cs", "4j", 0.5, 0, 0.165], ["Rb", "2d", 0.5, 0, 0.5], ["Au", "4h", 0, 0.2381, 0.5], ["Au", "8l", 0, 0.256, 0.1634]], "relaxed_in": "r²SCAN", "starting_structure": "a calculated one from the Alexandria database"}, "ground_state": {"method": "r²SCAN", "program": "dft", "energy_above_hull_meV_per_atom": 11, "magnetic_order": "none"}, "notes_on_the_results": {"notes": ["The parameters are for atoms at rest. Velocities are for the γ ray of 77.3 keV. The splitting has the sign of eQVzz, for the ground level's tabulated quadrupole moment Q of +547 mb (Stone, IAEA, INDC(NDS)-0833, 2021). A site's number counts its element's sites in the structure's order.", "At Au1 the isomer shift comes out as +8.21 mm/s.", "At Au2 the isomer shift comes out as +8.39 mm/s.", "By Löwdin's projections in the DFT code, Au1's d orbitals hold 9.85 electrons, and dxy + dx²−y² − (dxz + dyz)/2 − dz² is 0.00, with z along the axis of Vzz; Au2's d orbitals hold 9.83 electrons, and dxy + dx²−y² − (dxz + dyz)/2 − dz² is 0.00, with z along the axis of Vzz. These counts move charge from anions to cations, so they compare only between sites with like neighbours, and to about 0.03 electron. A positive imbalance makes Vzz more positive, but uneven p orbitals, which aren't counted, often outweigh it.", "The isomer shift is against a source in Pt, from the density at the nucleus by a straight line that is fitted to the measured shifts of 12 sites. It misses those by nearly a fifth of their range, so the shift isn't given as a value."]}, "run_times": {"this_property": ["r²SCAN single point with electric field gradients (12 atoms, 72 k-points): 39 s on 4 vCPUs (Intel Xeon).", "r²SCAN single point (12 atoms, 72 k-points): 23 s on 4 vCPUs (Intel Xeon).", "Together these used 4.1 vCPU-minutes."]}}